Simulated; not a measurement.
{"formula": "Sr2Ni3IrSb4", "space_group": "P-4m2", "property": "plasma frequency and Fermi velocity", "method": {"name": "r²SCAN", "program": "The DFT code and BoltzTraP2 26.3.1", "known_error": "In our tests on 28 metals, its plasma frequencies missed the measured ones by 13% in the median and were mostly too high, most of all in the magnets Fe and FeSn, at 1.7 and 2.6 times the measured."}, "notes": ["BoltzTraP2 interpolated the bands from 4356 irreducible k-points. The sums over the Fermi surface are at 300 K, without spin–orbit coupling. The plasma frequency is Drude's, unscreened. All electrons are taken to have one mean free path λ, which isn't calculated. Correlations that make electrons heavier are left out.", "These are the figures of the magnetic order that is given, and can change much with that order."], "caution": "The crystal's structure or ground state is in some doubt; see the notes after the results.", "structure": {"cell": {"a": 4.522, "c": 10.275}, "sites": [["Sr", "2g", 0, 0.5, 0.2458], ["Ni", "1a", 0, 0, 0], ["Ni", "2g", 0, 0.5, 0.6201], ["Ir", "1b", 0.5, 0.5, 0], ["Sb", "1c", 0.5, 0.5, 0.5], ["Sb", "1d", 0, 0, 0.5], ["Sb", "2g", 0, 0.5, 0.8691]], "relaxed_in": "r²SCAN", "starting_structure": "a calculated one from the Alexandria database"}, "values": {"plasma_frequency_eV": 3.68, "rms_fermi_velocity_1e5_m_per_s": 4.0, "resistivity_times_mean_free_path_1e-16_ohm_m2": 16.3, "lowest_plasma_frequency_eV": 2.22, "highest_plasma_frequency_eV": 4.23, "resistivity_times_mean_free_path_along_best_axis_1e-16_ohm_m2": 12.5, "resistivity_times_mean_free_path_along_worst_axis_1e-16_ohm_m2": 41.7, "spin_polarisation_of_current_percent": 2}, "ground_state": {"method": "r²SCAN", "program": "dft", "energy_above_hull_meV_per_atom": 47, "magnetic_order": "ferromagnetic", "kind_of_order_is_decided_in_this_method": false}, "notes_on_the_results": {"notes": ["The plasma frequency is 4.23 eV in the ab plane and 2.22 along c, with a root mean square of 3.68.", "The resistivity times λ is 12.5 × 10⁻¹⁶ Ω m² in the ab plane and 41.7 along c, with a harmonic mean of 16.3.", "The mean plasma frequency is 2.64 eV for the majority spin and 2.57 eV for the minority spin, which add in squares. In these sums the two spins have 0.33 and 0.35 states per eV and atom, with root-mean-square velocities of 4.13 and 3.88 × 10⁵ m/s. With one relaxation time, the current's spin polarisation is 2%, in favour of the majority spin.", "The remaining notes are on the crystal's structure and ground state.", "The magnetic order is undecided, since the lowest states are too close to rank with confidence. DFT often gives a metal weak moments that the real one lacks, so this one's may not be real."]}, "run_times": {"this_property": ["r²SCAN single point with band energies, 19 runs (10 atoms, 432 k-points, spin-polarised): from 36 s (bands at 50 k-points) to 94 s (bands at 654 k-points) on 16 vCPUs (AMD EPYC), summing to 22 min.", "BoltzTraP2, band interpolation and Boltzmann transport, 5 runs (10 atoms, 14 bands): from 7 s (50 irreducible k-points) to 30 s (1,617 irreducible k-points) on 4 vCPUs (AMD EPYC), summing to 64 s.", "BoltzTraP2, band interpolation and Boltzmann transport (10 atoms, 14 bands, 4,356 irreducible k-points): 95 s on 32 vCPUs (AMD EPYC).", "Together these used 6.8 vCPU-hours."]}}